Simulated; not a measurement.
{"formula": "CH4ON2", "space_group": "P-42_1m", "property": "band gap", "method": {"name": "HSE06, without phonons or spin–orbit coupling, but for the values that name the coupling", "program": "dft", "known_error": "In our tests on crystals of molecules or rare-gas atoms, HSE06's gap was 2 to 4.6 eV narrower than our G₀W₀'s and 3.8 narrower than one measured band gap, though 0.3 above one edge of absorption."}, "caution": "The crystal's structure or ground state is in some doubt; see the notes after the results.", "structure": {"cell": {"a": 5.465, "c": 4.654}, "sites": [["C", "2c", 0, 0.5, 0.1782], ["H", "4e", 0.1471, 0.6471, 0.5449], ["H", "4e", 0.2629, 0.7629, 0.2211], ["O", "2c", 0, 0.5, 0.9065], ["N", "4e", 0.1485, 0.6485, 0.3275]], "relaxed_in": "r²SCAN+rVV10", "starting_structure": "a measured one from the Crystallography Open Database"}, "values": {"band_gap_eV": 6.65, "gap_type": "direct", "valence_top_at": "Γ", "conduction_bottom_at": "Γ", "least_direct_gap_eV": 6.65, "band_gap_with_spin_orbit_eV": 6.65}, "measured": ["Measured: optical gap 6.18 eV (optical data)."], "ground_state": {"method": "r²SCAN+rVV10", "program": "dft", "energy_above_hull_meV_per_atom": 2, "band_gap_eV": 5.5, "magnetic_order": "none"}, "notes_on_the_results": {"notes": ["Spin–orbit coupling doesn't change the gap in r²SCAN on this structure, and so is taken not to change HSE06's.", "The remaining notes are on the crystal's structure and ground state.", "Learned potentials relaxed some other structures of this formula and put them higher, and DFT didn't calculate them, so one may still be lower."]}, "run_times": {"this_property": ["HSE06 single point with band energies (16 atoms, 36 k-points, bands at 4 k-points): 7 s on 16 vCPUs (AMD EPYC).", "r²SCAN single point, 2 runs (16 atoms): 4 s (72 k-points) and 9 s (256 k-points) on 4 vCPUs (AMD EPYC).", "r²SCAN single point with band energies, 2 runs (16 atoms, 72 k-points): 7 s (bands at 3 k-points) and 9 s (bands at 61 k-points) on 4 vCPUs (AMD EPYC).", "r²SCAN+SOC single point with band energies (16 atoms, 72 k-points, with a search for the band edges over many further k-points): 12 s on 16 vCPUs (AMD EPYC).", "Together these used 7.0 vCPU-minutes.", "Of these, the runs added for a study of the band edges with spin–orbit coupling (methods run: r²SCAN, r²SCAN+SOC) used 5.1 vCPU-minutes.", "A calculation may also rest on runs that weren't added for it."]}}